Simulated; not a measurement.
{"formula": "LiMnVF6", "space_group": "P321", "property": "refractive index and optical absorption", "method": {"name": "r²SCAN+U by independent particles, moved to HSE06's gap, without excitons, local fields, phonons or spin–orbit coupling", "program": "dft", "known_error": "We have no test on magnets, and in our tests on 54 other crystals with direct gaps over 1.2 eV, it missed the refractive index measured below the gap by 3% on average."}, "notes": ["In a magnet one shift for all transitions is crude, and those within an ion's own shell, which colour many such crystals, are missing.", "The onsets share the error of HSE06's gap. In our tests on 44 magnetic insulators of 3d metals, HSE06 missed the measured gap, mostly an edge of absorption, by 0.7 eV on average, and was usually too wide.", "The remaining notes are on the crystal's structure and ground state.", "In our tests on five chlorides and bromides, the gap in r²SCAN with a U was up to 1.5 eV too narrow. We have tested no fluoride, whose gap may be several eV too narrow.", "r²SCAN+U can choose the wrong magnetic order, or give one to a crystal that really has none."], "caution": "Some of these results are doubtful; see the notes after them.", "structure": {"cell": {"a": 8.702, "c": 4.65}, "sites": [["Li", "1a", 0, 0, 0], ["Li", "2d", "1/3", "2/3", 0.5066], ["Mn", "3e", 0.6457, 0, 0], ["V", "3f", 0.314, 0, 0.5], ["F", "6g", 0.1094, 0.5314, 0.2735], ["F", "6g", 0.107, 0.2206, 0.2421], ["F", "6g", 0.2184, 0.7787, 0.7255]], "relaxed_in": "r²SCAN+U (U = 1.7 eV on Mn and 1 eV on V)", "starting_structure": "a measured one from the Crystallography Open Database"}, "values": {"refractive_index_at_long_wavelengths": 1.52, "electronic_permittivity": 2.31, "refractive_index_at_589_nm": 1.53, "birefringence_at_long_wavelengths": 0.004, "birefringence_at_589_nm": 0.003, "abbe_number": 64, "onset_of_direct_absorption_at_1_per_μm_eV": 5.44, "onset_above_band_gap_eV": 1.75, "onset_of_direct_absorption_at_10_per_μm_eV": 6.79, "direct_absorption_at_589_nm_per_μm": 0, "efficiency_of_an_ideal_solar_cell_0.5_μm_thick_by_direct_absorption_percent": 0.2}, "ground_state": {"method": "r²SCAN+U", "program": "dft", "energy_above_hull_meV_per_atom": 0, "magnetic_order": "ferrimagnetic", "kind_of_order_is_decided_in_this_method": false}, "notes_on_the_results": {"notes": ["Every transition is moved up by 1.83 eV, which makes the least direct gap 3.70 eV, as in HSE06. That is also its band gap.", "The transition across r²SCAN+U's least direct gap, at M, is forbidden or nearly so: its Kane energy 2|p|²/m is under 0.01 eV. No transition at that point up to 3.0 eV higher has a mean Kane energy of 1 eV.", "Direct absorption that is under 1 per μm, but can still matter in a thick piece, begins at the least direct gap of 3.70 eV.", "Some polarisation reaches 1 per μm at 3.75 eV, but from 3.79 to 5.41 eV none does, and only at 5.59 eV do they all. By axis, it is first reached at 5.59 eV across c and 3.75 eV along c. In between, the strongest absorption falls back to 0.00 per μm, at 4.12 eV.", "Up to 11 eV, the mean ε₂, smoothed by 0.1 eV, has peaks of 1.3 at 7.5 eV and 0.73 at 8.8 eV.", "A weaker band lies below the main absorption, and the onset at 1 per μm may be either's.", "The remaining notes are on the crystal's structure and ground state.", "The magnetic order is undecided, since the lowest states are too close to rank with confidence."]}, "run_times": {"this_property": ["HSE06 single point with band energies (27 atoms, 36 k-points, bands at 2 k-points, spin-polarised): 2.2 min on 16 vCPUs (AMD EPYC).", "r²SCAN+U single point with independent-particle optics (27 atoms, 180 k-points, 45-point k-mesh for the optics, 215 bands, k·p interpolation between the k-points, spin-polarised): 77 s on 16 vCPUs (AMD EPYC).", "r²SCAN+U single point with independent-particle optics (27 atoms, 180 k-points, 1 k-point for the optics, 67 empty bands, spin-polarised): 2.0 min on 16 vCPUs (AMD EPYC).", "Together these used 88 vCPU-minutes."]}}